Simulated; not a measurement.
{"formula": "Ag2In2SiSe6", "space_group": "Cc", "property": "Seebeck coefficient against doping and temperature", "of": {"carriers": "electrons"}, "method": {"name": "Boltzmann equation at a constant relaxation time, on r²SCAN's bands with spin–orbit coupling and without rVV10", "program": "The DFT code and BoltzTraP2 26.3.1", "known_error": "In our tests on 18 doped crystals with gaps under 1 eV in r²SCAN, it missed 76 measured coefficients by 24 μV/K in the median, and nine in ten by under 100. Our checks add no k-points between the lines that a note describes, so a value can occasionally be off by several times what they show, above all where many bands cross near an edge, as in a supercell."}, "notes": ["Each mass is that of one parabolic band with as many electrons and the same conductivity or Seebeck coefficient. Those are of the electrons alone, and count the undoped crystal's own among them.", "The values without an axis are for grains of all orientations side by side. In so low a symmetry the axes are the conductivity's principal ones, which are found anew at each doping and temperature.", "While one sign of carrier conducts, the coefficient depends on how the relaxation time changes with energy, and not on its length. The second set of values has scattering in proportion to the density of states, which in doped crystals missed measurements by more, nearly always falling short, and sometimes had the wrong sign.", "The highest power factor is sought among the dopings of 10¹⁷ to 10²¹ per cm³ that give the coefficient the carriers' own sign, and leave the Fermi level within 0.5 eV of the gap.", "Doping only moves the Fermi level in the static crystal's bands, which is crude at 10²¹ per cm³. Phonon drag and polarons are left out, and whether the crystal can be so doped or so heated isn't calculated.", "The remaining notes are on the crystal's structure and ground state.", "r²SCAN+rVV10 puts Cu's and Ag's filled d levels too high, so such a compound's gap is typically 0.6 to 1.1 eV too narrow, and can close."], "caution": "Some of these results are doubtful; see the notes after them.", "structure": {"cell": {"a": 12.702, "b": 7.45, "c": 12.642, "beta": 109.45}, "sites": [["Ag", "4a", 0, 0.0918, 0], ["Ag", "4a", 0.2013, 0.2931, 0.6633], ["In", "4a", 0.0198, 0.4047, 0.3087], ["In", "4a", 0.3376, 0.0598, 0.0079], ["Si", "4a", 0.2723, 0.2356, 0.25], ["Se", "4a", 0.0107, 0.2617, 0.494], ["Se", "4a", 0.1962, 0.0058, 0.8043], ["Se", "4a", 0.1976, 0.2674, 0.0619], ["Se", "4a", 0.2285, 0.4796, 0.335], ["Se", "4a", 0.392, 0.2391, 0.6214], ["Se", "4a", 0.4598, 0.2466, 0.2946]], "relaxed_in": "r²SCAN+rVV10", "starting_structure": "a calculated one from the Materials Project"}, "values": {"net_doping_per_cm3": [1e+18, 1e+19, 1e+20, 1e+21], "seebeck_coefficient_microvolt_per_K": {"300 K": [-264, -102, -29, null], "600 K": [-357, -174, -58, null], "900 K": [-407, -226, -85, null]}, "seebeck_coefficient_with_scattering_by_density_of_states_microvolt_per_K": {"300 K": [-215, -62, -6, null], "600 K": [-299, -119, -15, null], "900 K": [-348, -163, -29, null]}, "seebeck_coefficient_by_axis_microvolt_per_K": {"best conducting": {"300 K": [-264, -102, -29, null], "600 K": [-357, -174, -57, null], "900 K": [-408, -226, -85, null]}, "second": {"300 K": [-265, -102, -30, null], "600 K": [-358, -175, -59, null], "900 K": [-408, -228, -87, null]}, "third": {"300 K": [-264, -102, -28, null], "600 K": [-357, -174, -57, null], "900 K": [-404, -225, -85, null]}}, "conductivity_over_relaxation_time_1e18_per_ohm_m_s": {"300 K": [0.16, 1.5, 10, null], "600 K": [0.14, 1.4, 9.8, null], "900 K": [0.13, 1.2, 9.4, null]}, "conductivity_over_relaxation_time_by_axis_1e18_per_ohm_m_s": {"best conducting": {"300 K": [0.18, 1.6, 11, null], "600 K": [0.16, 1.5, 11, null], "900 K": [0.15, 1.4, 10, null]}, "second": {"300 K": [0.16, 1.4, 10, null], "600 K": [0.14, 1.3, 9.9, null], "900 K": [0.13, 1.2, 9.5, null]}, "third": {"300 K": [0.15, 1.3, 9.1, null], "600 K": [0.13, 1.2, 8.9, null], "900 K": [0.12, 1.1, 8.5, null]}}, "undoped_seebeck_coefficient_microvolt_per_K": {"600 K": -596, "900 K": -422}, "undoped_seebeck_coefficient_with_scattering_by_density_of_states_microvolt_per_K": {"600 K": -739, "900 K": -482}, "undoped_seebeck_coefficient_by_axis_microvolt_per_K": {"best conducting": {"600 K": -603, "900 K": -448}, "second": {"600 K": -520, "900 K": -438}, "third": {"600 K": -666, "900 K": -375}}, "undoped_conductivity_over_relaxation_time_1e18_per_ohm_m_s": {"600 K": 0.00086, "900 K": 0.029}, "undoped_conductivity_over_relaxation_time_by_axis_1e18_per_ohm_m_s": {"best conducting": {"600 K": 0.00093, "900 K": 0.031}, "second": {"600 K": 0.00082, "900 K": 0.029}, "third": {"600 K": 0.00082, "900 K": 0.028}}, "undoped_carriers_of_each_sign_per_cm3": {"600 K": 5300000000000000.0, "900 K": 2.1e+17}, "fermi_level_above_the_conduction_band_bottom_eV": {"300 K": [-0.01, 0.09, 0.36, null], "600 K": [-0.08, 0.06, 0.35, null], "900 K": [-0.18, 0.02, 0.33, null]}, "conductivity_mass_in_electron_masses": {"300 K": [0.18, 0.19, 0.28, null], "600 K": [0.2, 0.21, 0.29, null], "900 K": [0.22, 0.23, 0.3, null]}, "seebeck_mass_in_electron_masses": {"300 K": [0.16, 0.17, 0.21, null], "600 K": [0.17, 0.18, 0.21, null], "900 K": [0.18, 0.19, 0.22, null]}, "highest_power_factor_over_relaxation_time_1e10_W_per_m_K2_s": {"300 K": 1.6, "600 K": 4.3, "900 K": 7.6}, "doping_at_that_power_factor_per_cm3": {"300 K": 6e+18, "600 K": 2e+19, "900 K": 4e+19}, "seebeck_coefficient_at_that_power_factor_microvolt_per_K": {"300 K": -136, "600 K": -136, "900 K": -136}, "gap_of_these_bands_eV": 0.88}, "ground_state": {"method": "r²SCAN+rVV10", "program": "dft", "energy_above_hull_meV_per_atom": 0, "magnetic_order": "none"}, "notes_on_the_results": {"notes": ["The bands have a gap of 0.88 eV, against a gap of 0.89 eV without spin–orbit coupling.", "Within 0.3 eV of their bottom, the conduction bands have minima at Γ (one valley).", "The sums count the calculated bands' states within 1.2 eV of the band edges, with BoltzTraP2's limit on the Fermi function's argument (fd._FD_XMAX) set to 60. For the second set, our script finds the mean squared velocity at each energy in bins of 0.005 meV, on up to eight randomly shifted k-meshes.", "BoltzTraP2 interpolated the bands from 354 k-points that symmetry leaves distinct, and misses further points near the edges by about 2 meV. The crystal's lattice planes lie up to 11.9 Å apart, so each k-point near a band edge was put on a line of 12 across the zone, at right angles to those planes. As a check, the sums were repeated with lines of half as many, and with a Fourier series that is smoother from one line to the next, each time with other random shifts. That changes the given tables of Seebeck coefficients and conductivities by 3% or less, with a coefficient's size taken as at least 86 μV/K and at most 500.", "The undoped values hang on the gap, and the coefficient above all on the assumption that electrons and holes have the same relaxation time. At 600 K they hold only for a perfect crystal, since a real one's defects can outnumber so few carriers. At 300 K so few carriers cross the gap that they aren't given.", "A null Seebeck coefficient at one doping is where the Fermi level would lie over 0.5 eV beyond the gap, which wasn't calculated."]}, "run_times": {"this_property": ["r²SCAN single point (22 atoms, 18 k-points): 30 s on 4 vCPUs (AMD EPYC).", "r²SCAN single point (22 atoms, 75 k-points): 29 s on 16 vCPUs (AMD EPYC).", "r²SCAN single point with band energies, 2 runs (22 atoms, 48 k-points): 23 s (bands at 5 k-points) and 72 s (bands at 87 k-points) on 16 vCPUs (AMD EPYC).", "r²SCAN+SOC single point with band energies, 3 runs (22 atoms, 32 k-points): from 59 s (bands at 24 k-points) to 2.1 min (bands at 65 k-points) on 16 vCPUs (AMD EPYC), summing to 4.8 min.", "r²SCAN+SOC single point with band energies, 3 runs (22 atoms, 32 k-points): from 7.8 min to 14 min (both of those: bands at 89 k-points) on 16 vCPUs (Intel Xeon), summing to 32 min.", "BoltzTraP2, band interpolation and Boltzmann transport, 3 runs (22 atoms, 26 bands): from 22 s (246 irreducible k-points) to 29 s (354 irreducible k-points) on 4 vCPUs (Intel Xeon), summing to 74 s.", "BoltzTraP2, band interpolation and search for valleys (22 atoms, 26 bands, 94 irreducible k-points): 3 s on 4 vCPUs (AMD EPYC).", "Together these used 10 vCPU-hours."]}}